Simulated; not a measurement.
{"title": "On fluorinated α-Al₂O₃(0001), with 10.2 F per nm², SiCl(CH₃)₃ hands one Cl to one Al atom, and leaves with one of the surface's halogen atoms", "sort": "barrier of a ligand exchange", "process": "A model of a step in thermal atomic layer etching. Materials and reagents are varied systematically, so this pair needn't be a known or workable etch.", "equation": "F* + SiCl(CH₃)₃ → Cl* + SiF(CH₃)₃", "notation": "A star marks what is bound to the surface. Each gas is the one written molecule, though some would condense or form dimers, as those of Al and Ga do strongly.", "surface": "fluorinated α-Al₂O₃(0001), with 10.2 F per nm². The reacting atom is one of the top Al atoms, chosen for its bonds to F. It starts with 2 O and 2 F as neighbours, of which 1 F is terminal. Only paths that hand the ligand to that atom were searched.", "series": [{"series": "On fluorides and fluorinated surfaces, SiCl(CH₃)₃ hands one Cl to a metal atom, and leaves with one of the surface's halogen atoms", "what_changes": "the surface", "here": "fluorinated α-Al₂O₃(0001), with 10.2 F per nm²"}, {"series": "On surfaces of Al₂O₃ that end in a halide, SiCl(CH₃)₃ hands one Cl to a metal atom, and leaves with one of the surface's halogen atoms", "what_changes": "the face or the site", "here": "fluorinated α-Al₂O₃(0001), with 10.2 F per nm²"}, {"series": "On fluorinated α-Al₂O₃(0001), with 10.2 F per nm², a reagent hands one Cl to one Al atom, and leaves with one of the surface's halogen atoms", "what_changes": "the reagent", "here": "SiCl(CH₃)₃"}, {"series": "On fluorinated α-Al₂O₃(0001), with 10.2 F per nm², a compound of Si hands one Cl to one Al atom, and leaves with one of the surface's halogen atoms", "what_changes": "the ligands that stay", "here": "SiCl(CH₃)₃"}, {"series": "On fluorinated α-Al₂O₃(0001), with 10.2 F per nm², Si(CH₃)₃L hands one L to one Al atom, and leaves with one of the surface's halogen atoms", "what_changes": "the ligand L", "here": "Cl"}], "method": {"slab": "The slab was cut from the bulk crystal, with 4 Al–O₃–Al layers, of which the lowest is held. Some of the top layer's O were each exchanged for two F, at places that were sought with the learned potential PET-MAD and ranked in r²SCAN+rVV10. Its back has the same ending, which is held too. For this record DFT relaxed all but the 42 held atoms of the slab's 154 (Al₅₆O₇₀F₂₈), in a periodic cell of 12.58 by 12.58 Å at 120° (1.37 nm²) that is 27.5 Å high.", "dft": "Plane-wave PAW DFT, with a cutoff of 570 eV (around which the plane waves fade out), the Γ point alone, Gaussian smearing of 0.02 eV and a dipole correction. Each gas is one molecule in a box, at the same cutoff. Structures were converged on r²SCAN+rVV10's own forces, to 0.03 eV/Å unless a doubt says otherwise, by our optimiser, in which a learned potential only chooses the next point. Each energy is then a single point with a search for lower electronic states, magnetic ones included. The values in HSE06-D3(BJ), rev-vdW-DF2, RPBE and ωB97M-V are such single points on r²SCAN+rVV10's structures, and not those methods' own minima or saddles. RPBE has no dispersion term, so can put a state that dispersion binds, as it does a large adsorbed molecule, far too high.", "search": "Paths were searched with the potential PET-MAD (PET-MAD-S 1.6, learned from r²SCAN without spin), with D3(BJ) added. From 15 choices of reacting atoms it relaxed 224 poses with the bonds half made, tried to climb from 40 of them to saddles, and drove the bonds from 20 other starts, and found 21 paths, repeats included. The choices were of these sorts: Si goes to a terminal F of the same Al atom; Si goes to a terminal F that isn't bonded to that Al atom; Si goes to a bridging F of the same Al atom; Si goes to a bridging F that isn't bonded to that Al atom. 5 of the lowest paths were then tried in DFT. The record gives one that runs downhill from the gas if there is one, and otherwise the lowest, preferring those without side reactions. Each saddle has a negative curvature in DFT, and was followed down on both sides. A lower path, or another reaction altogether, may exist. Any barrier between the gas and the path's start wasn't searched for in DFT. Where a path's products lie above its saddle, it was ranked mostly by their energy in the potential. The potential also searched for deeper bound states, from about 30 starts in which the ligand had already passed.", "zero_point_terms": "They are harmonic, from the vibrations of 19 atoms at and around the reacting bonds, with all the others held.", "warnings": "The optimiser's points go through the program's interface for dynamics, which can warn of a trajectory's energy whenever the search jumps to an unrelated structure. A real change of electronic state at a given structure shows against its single point, and is then listed as a doubt."}, "known_errors": ["This sort missed our check against the temperatures at which chlorosilanes begin to exchange Cl for F on fluoride powders, which tests only an order. Over 14 cases, the path's highest point over the free reagent in r²SCAN+rVV10 put 16 of 22 like pairs (73%) in the measured order, where the mark was 75% and chance gives 50%. No other reagent or sort of surface was tested. Si(CH₃)₄, which doesn't react, lay above SiCl₄ on 5 of the 5 fluorides that have both values, where the mark was 5 of 6. No single step's measured barrier was found.", "A search with twice the effort and another seed led DFT to a highest saddle or a product over 0.1 eV lower in 8 of 28 repeated cases (by up to 1.19 eV), and to another sort of outcome in 3. On bare oxides alone, it found a lower one in 4 of 7. A finer k-mesh changed 14 cases' energies by 0.003 eV on average (0.4% of their mean size), and by at most 0.01.", "Molecules and crystals passed our check of the changes between like cases, against measured or tabulated enthalpies, which include the vibrations that these energies lack. r²SCAN+rVV10's mean errors, with their shares of the enthalpies' mean size, were 0.17 eV (5%) for 19 sublimations of halides, 0.10 eV (9%) for 13 gaseous dimers and adducts, 0.31 eV (33%) for 9 gas reactions that each exchange two to four F for Cl (half of it from InF₃ alone) and 0.33 eV (35%) for 4 reactions that form gaseous acetylacetonates. In the first two groups its values mostly lie above the enthalpies. On r²SCAN+rVV10's structures the four shares were 4, 8, 50 and 52% in HSE06-D3(BJ); 11, 10, 39 and 46% in rev-vdW-DF2; 43, 42, 41 and 53% in RPBE; 4, 5, 35 and 24% in ωB97M-V.", "Energies are electronic ones, extrapolated to no smearing, with no zero-point, thermal or entropy terms and no spin–orbit coupling. They hold for this slab and coverage, and the slab's size wasn't varied for this case."], "reacting_bonds": {"site_and_mechanism": "Si goes to a terminal F of the same Al atom", "bonds_to_form": ["Cl156–Al144", "Si155–F153"], "bonds_to_break": ["Si155–Cl156"], "bonds_free_to_break_or_stay": ["F153–Al144"]}, "outcome": "One saddle was found on the path. This path's largest rise is from the path's end to the products apart. Off this path, a larger rise is the leaving molecule's desorption (with any later settling of the surface), after the exchange, from the most strongly bound state that a separate search found.", "values": [{"quantity": "barrier", "definition": "The energy of the saddle less that of the adsorbed complex. The path itself starts 0.11 eV above the latter, and no barrier between those two was calculated.", "eV": {"r²SCAN+rVV10": 0.49, "HSE06-D3(BJ)": 0.51, "rev-vdW-DF2": 0.46, "RPBE": 0.47, "ωB97M-V": 0.47}, "agreement": "The slab's 4 methods with dispersion span 0.05 eV, or 10% of r²SCAN+rVV10's value.", "zero_point_term_to_add_eV": {"r²SCAN+rVV10": 0.0}}, {"quantity": "saddle's energy from the gas", "definition": "The energy of the saddle less that of the reactants apart. It's negative where the saddle lies below the gas's level.", "eV": {"r²SCAN+rVV10": -0.36, "HSE06-D3(BJ)": -0.36, "rev-vdW-DF2": -0.24, "RPBE": 0.64, "ωB97M-V": -0.39}, "agreement": "The slab's 4 methods with dispersion agree on the sign, and span 0.15 eV, or 42% of r²SCAN+rVV10's value. RPBE, without dispersion, has the opposite sign to r²SCAN+rVV10.", "zero_point_term_to_add_eV": {"r²SCAN+rVV10": 0.03}}, {"quantity": "reverse barrier", "definition": "The energy of the saddle less that of the path's end.", "eV": {"r²SCAN+rVV10": 0.73, "HSE06-D3(BJ)": 0.74, "rev-vdW-DF2": 0.64, "RPBE": 0.56, "ωB97M-V": 0.76}, "agreement": "The slab's 4 methods with dispersion span 0.12 eV, or 16% of r²SCAN+rVV10's value.", "zero_point_term_to_add_eV": {"r²SCAN+rVV10": -0.01}}, {"quantity": "largest rise", "definition": "Each method's own largest rise from one state to a later one, between the reactants and the products, among the path's states that it calculated. In r²SCAN+rVV10 it's from the path's end to the products apart.", "eV": {"r²SCAN+rVV10": 0.9, "HSE06-D3(BJ)": 0.88, "rev-vdW-DF2": 0.73, "RPBE": 0.64, "ωB97M-V": 0.94}, "agreement": "The slab's 4 methods with dispersion span 0.21 eV, or 23% of r²SCAN+rVV10's value.", "zero_point_term_to_add_eV": {"r²SCAN+rVV10": -0.05}}, {"quantity": "adsorption energy", "definition": "The energy of the adsorbed complex less that of the reactants apart. It's negative where the gas binds, before it reacts. Only places near the reacting sites were searched.", "eV": {"r²SCAN+rVV10": -0.85, "HSE06-D3(BJ)": -0.86, "rev-vdW-DF2": -0.7, "RPBE": 0.17, "ωB97M-V": -0.86}, "agreement": "The slab's 4 methods with dispersion agree on the sign, and span 0.16 eV, or 19% of r²SCAN+rVV10's value. RPBE, without dispersion, has the opposite sign to r²SCAN+rVV10.", "zero_point_term_to_add_eV": {"r²SCAN+rVV10": 0.03}}, {"quantity": "reaction energy", "definition": "The energy of the products apart less that of the reactants apart. It's negative where the step releases energy. The surface after was relaxed from this path's end, and may not be in its lowest form.", "eV": {"r²SCAN+rVV10": -0.19, "HSE06-D3(BJ)": -0.22, "rev-vdW-DF2": -0.15, "RPBE": -0.09, "ωB97M-V": -0.21}, "agreement": "The slab's 4 methods with dispersion agree on the sign, and span 0.07 eV, or 37% of r²SCAN+rVV10's value. RPBE, without dispersion, has the same sign as r²SCAN+rVV10.", "zero_point_term_to_add_eV": {"r²SCAN+rVV10": -0.01}}, {"quantity": "reaction energy before anything leaves", "definition": "The energy of the path's end less that of the reactants apart.", "eV": {"r²SCAN+rVV10": -1.1, "HSE06-D3(BJ)": -1.1, "rev-vdW-DF2": -0.88, "RPBE": 0.09, "ωB97M-V": -1.15}, "agreement": "The slab's 4 methods with dispersion agree on the sign, and span 0.27 eV, or 25% of r²SCAN+rVV10's value. RPBE, without dispersion, has the opposite sign to r²SCAN+rVV10.", "zero_point_term_to_add_eV": {"r²SCAN+rVV10": 0.04}}, {"quantity": "desorption energy of what leaves", "definition": "The energy of the products apart less that of the path's end. It includes the surface's relaxation afterwards, and no barrier to it was searched for.", "eV": {"r²SCAN+rVV10": 0.9, "HSE06-D3(BJ)": 0.88, "rev-vdW-DF2": 0.73, "RPBE": -0.18, "ωB97M-V": 0.94}, "agreement": "The slab's 4 methods with dispersion agree on the sign, and span 0.21 eV, or 23% of r²SCAN+rVV10's value. RPBE, without dispersion, has the opposite sign to r²SCAN+rVV10.", "zero_point_term_to_add_eV": {"r²SCAN+rVV10": -0.05}}, {"quantity": "energy of the deepest bound state that a separate search found", "definition": "From the reactants apart. The potential proposed it, and DFT relaxed it. The way into it wasn't calculated. In it the exchange is done, and the molecule that is to leave is still adsorbed. It has the bonds Al144–Cl156 2.07, Al145–F153 1.87, F153–Si155 1.75, Si155–C157 1.84, Si155–C161 1.84 and Si155–C165 1.84 Å.", "eV": {"r²SCAN+rVV10": -1.39, "HSE06-D3(BJ)": -1.38, "rev-vdW-DF2": -1.16, "RPBE": -0.25, "ωB97M-V": -1.41}, "agreement": "The slab's 4 methods with dispersion agree on the sign, and span 0.25 eV, or 18% of r²SCAN+rVV10's value. RPBE, without dispersion, has the same sign as r²SCAN+rVV10."}, {"quantity": "rise from that state", "definition": "The energy of the leaving gas and the surface after the step, less that state's. It is the leaving molecule's desorption (with any later settling of the surface), after the exchange, from the most strongly bound state that a separate search found. It matters only if the molecule reaches that state. The other values count from the path's own states.", "eV": {"r²SCAN+rVV10": 1.2, "HSE06-D3(BJ)": 1.16, "rev-vdW-DF2": 1.0, "RPBE": 0.15, "ωB97M-V": 1.21}, "agreement": "The slab's 4 methods with dispersion span 0.21 eV, or 17% of r²SCAN+rVV10's value."}], "rate_constants": {"about": "log₁₀ of rates in s⁻¹ over one saddle at one site, by harmonic transition-state theory. Each takes its method's energies, and r²SCAN+rVV10's quantum vibrations of the atoms that the zero-point terms cover, with those under 50 cm⁻¹ raised to that. The spread is that of the methods with dispersion. It isn't the whole error, since tunnelling, other paths, anharmonic motion and the other atoms' entropy are left out. None is given where a barrier is too low for the theory, or from a molecule that the method binds by under 3kT. They haven't been checked against measurements, and aren't rates of growth or etching.", "tables": [{"of": "From the gas over the saddle. It's for a free site and an ideal gas at 1 Torr, and holds while adsorbed molecules mostly desorb again. None is given where they would mostly fill the site. The products lie above this saddle, so the whole step can be far slower.", "rates": [{"celsius": 150, "log10_per_second": {"r²SCAN+rVV10": 3.8, "HSE06-D3(BJ)": 3.8, "rev-vdW-DF2": 2.4, "RPBE": -8.2, "ωB97M-V": 4.2}, "spread_in_decades": 1.8}, {"celsius": 250, "log10_per_second": {"r²SCAN+rVV10": 3.2, "HSE06-D3(BJ)": 3.1, "rev-vdW-DF2": 2.0, "RPBE": -6.5, "ωB97M-V": 3.5}, "spread_in_decades": 1.5}, {"celsius": 350, "log10_per_second": {"r²SCAN+rVV10": 2.8, "HSE06-D3(BJ)": 2.7, "rev-vdW-DF2": 1.8, "RPBE": -5.4, "ωB97M-V": 3.0}, "spread_in_decades": 1.2}]}, {"of": "From the adsorbed complex over the saddle. The molecule can desorb instead, so this doesn't rank gases by how readily they react. The products lie above this saddle, so the whole step can be far slower.", "rates": [{"celsius": 150, "log10_per_second": {"r²SCAN+rVV10": 6.4, "HSE06-D3(BJ)": 6.2, "rev-vdW-DF2": 6.8, "RPBE": null, "ωB97M-V": 6.6}, "spread_in_decades": 0.6}, {"celsius": 250, "log10_per_second": {"r²SCAN+rVV10": 7.5, "HSE06-D3(BJ)": 7.3, "rev-vdW-DF2": 7.8, "RPBE": null, "ωB97M-V": 7.6}, "spread_in_decades": 0.5}, {"celsius": 350, "log10_per_second": {"r²SCAN+rVV10": 8.3, "HSE06-D3(BJ)": 8.1, "rev-vdW-DF2": 8.5, "RPBE": null, "ωB97M-V": 8.4}, "spread_in_decades": 0.4}]}, {"of": "Backwards from the path's end over the saddle. The molecule can desorb instead, so this doesn't rank gases by how readily they react.", "rates": [{"celsius": 150, "log10_per_second": {"r²SCAN+rVV10": 3.8, "HSE06-D3(BJ)": 3.7, "rev-vdW-DF2": 4.9, "RPBE": null, "ωB97M-V": 3.5}, "spread_in_decades": 1.4}, {"celsius": 250, "log10_per_second": {"r²SCAN+rVV10": 5.4, "HSE06-D3(BJ)": 5.4, "rev-vdW-DF2": 6.3, "RPBE": null, "ωB97M-V": 5.2}, "spread_in_decades": 1.1}, {"celsius": 350, "log10_per_second": {"r²SCAN+rVV10": 6.6, "HSE06-D3(BJ)": 6.5, "rev-vdW-DF2": 7.3, "RPBE": null, "ωB97M-V": 6.4}, "spread_in_decades": 0.9}]}]}, "states": {"about": "All of these are r²SCAN+rVV10's, unless a key names another method. An atom's number is its place in the cell, and a bonded neighbour is any atom within about 1.3 times the sum of the covalent radii, which at a saddle can be a mere contact. Energies count from the surface before the step, with any arriving gas far away. An imaginary wavenumber is from DFT's curvature along a direction that the optimiser's model gave, so its size is a lower limit. A slab's gap and edges are those of the whole thin slab at its k-points, surface states and underside included, so they aren't the material's own. Where a molecule has no bound empty level, its LUMO is a state of its box. The dipole is the whole cell's, and is positive where its positive end is on top. A bond is called parted once it's over a fifth longer than at first, so its atoms can still be bonded neighbours.", "in_order": [{"state": "the surface before the step", "is": "a minimum", "lengths_Å": {"F153–Al144": 1.63}, "bonded_neighbours_Å": {"Al144": "F153 1.63, F137 1.87, O130 1.75, O125 1.75", "F153": "Al144 1.63"}, "bader_charges_e": {"Al144": 2.6, "F153": -0.86}, "gap_eV": {"r²SCAN+rVV10": 6.53, "HSE06-D3(BJ)": 7.62}, "band_edges_from_the_vacuum_eV": {"r²SCAN+rVV10": {"highest_filled": -10.26, "lowest_empty": -3.73}, "HSE06-D3(BJ)": {"highest_filled": -11.18, "lowest_empty": -3.56}}, "dipole_e_Å": -0.01}, {"state": "the arriving gas", "is": "a molecule of SiC₃H₉Cl", "lengths_Å": {"Si155–Cl156": 2.08}, "bonded_neighbours_Å": {"Si155": "C161 1.86, C157 1.86, C165 1.86, Cl156 2.08", "Cl156": "Si155 2.08"}, "bader_charges_e": {"Si155": 2.96, "Cl156": -0.81}, "homo_lumo_gap_eV": {"r²SCAN+rVV10": 7.08, "HSE06-D3(BJ)": 7.34}}, {"state": "the adsorbed complex", "is": "a minimum off the path, the lowest that was found with the gas whole, which may lie at another site", "energy_eV": -0.85, "lengths_Å": {"Si155–Cl156": 2.2, "Cl156–Al144": 2.37, "Cl156–F153": 2.84}, "bonded_neighbours_Å": {"Al144": "F153 1.66, F137 2.18, O125 1.77, O130 1.78, Cl156 2.37", "F153": "Al144 1.66", "Si155": "C165 1.84, C161 1.85, C157 1.85, Cl156 2.20", "Cl156": "Si155 2.20, Al144 2.37"}, "bader_charges_e": {"Al144": 2.59, "F153": -0.88, "Si155": 2.92, "Cl156": -0.8, "sum over the atoms from the gas": 0.07}, "gap_eV": {"r²SCAN+rVV10": 5.92, "HSE06-D3(BJ)": 6.75}, "dipole_e_Å": 1.19}, {"state": "the path's start", "is": "a minimum", "energy_eV": -0.74, "lengths_Å": {"Cl156–Al144": 2.29, "Si155–F153": 3.1, "Si155–Cl156": 2.23, "F153–Al144": 1.66}, "other_bonds_since_the_reactants": "F137–Al144 parted"}, {"state": "the saddle", "is": "a saddle", "energy_eV": -0.36, "lengths_Å": {"Cl156–Al144": 2.18, "Si155–F153": 2.14, "Si155–Cl156": 2.64, "F153–Al144": 1.74}, "angles_deg": {"Si155–Cl156–Al144": 87, "F153–Al144–Cl156": 86, "Cl156–Si155–F153": 68, "Al144–F153–Si155": 119}, "imaginary_wavenumber_per_cm": 140, "bonded_neighbours_Å": {"Al144": "F153 1.74, F137 2.35, O125 1.76, O130 1.77, Cl156 2.18", "F153": "Al144 1.74, Si155 2.14", "Si155": "C157 1.84, C165 1.84, C161 1.86, F153 2.14, Cl156 2.64", "Cl156": "Al144 2.18, Si155 2.64"}, "bader_charges_e": {"Al144": 2.58, "F153": -0.89, "Si155": 2.88, "Cl156": -0.77}, "gap_eV": {"r²SCAN+rVV10": 5.65, "HSE06-D3(BJ)": 6.48}, "dipole_e_Å": 1.22, "other_bonds_since_the_reactants": "F137–Al144 parted"}, {"state": "the path's end", "is": "a minimum", "energy_eV": -1.1, "lengths_Å": {"Cl156–Al144": 2.12, "Si155–F153": 1.76, "Si155–Cl156": 3.55, "F153–Al144": 1.89}, "bonded_neighbours_Å": {"Al144": "O125 1.77, O130 1.77, F153 1.89, F137 2.34, Cl156 2.12", "F153": "Si155 1.76, Al144 1.89", "Si155": "F153 1.76, C157 1.84, C165 1.85, C161 1.85", "Cl156": "Al144 2.12"}, "bader_charges_e": {"Al144": 2.57, "F153": -0.92, "Si155": 3.01, "Cl156": -0.81}, "gap_eV": {"r²SCAN+rVV10": 5.84, "HSE06-D3(BJ)": 6.72}, "dipole_e_Å": 1.14, "other_bonds_since_the_reactants": "F137–Al144 parted"}, {"state": "the surface after the step", "is": "a minimum", "lengths_Å": {"Cl156–Al144": 2.06}, "bonded_neighbours_Å": {"Al144": "O130 1.75, O125 1.76, F137 1.88, Cl156 2.06", "Cl156": "Al144 2.06"}, "bader_charges_e": {"Al144": 2.56, "Cl156": -0.81}, "gap_eV": {"r²SCAN+rVV10": 5.87, "HSE06-D3(BJ)": 6.73}, "band_edges_from_the_vacuum_eV": {"r²SCAN+rVV10": {"highest_filled": -9.49, "lowest_empty": -3.62}, "HSE06-D3(BJ)": {"highest_filled": -10.17, "lowest_empty": -3.44}}, "dipole_e_Å": 0.07}, {"state": "the leaving gas", "is": "a molecule of SiC₃H₉F", "lengths_Å": {"Si155–F153": 1.61}, "bonded_neighbours_Å": {"F153": "Si155 1.61", "Si155": "F153 1.61, C157 1.86, C161 1.86, C165 1.86"}, "bader_charges_e": {"F153": -0.88, "Si155": 3.06}, "homo_lumo_gap_eV": {"r²SCAN+rVV10": 7.31, "HSE06-D3(BJ)": 7.63}}]}, "structures": {"about": "Positions in Å of the reacting groups and the atoms that hold them, with the vacuum along +z. The minima and saddles are r²SCAN+rVV10's. The slab is periodic in its plane, so two bonded atoms may be printed a cell apart.", "the path's start": "O125 6.87 0.40 14.76; O130 4.08 -0.04 14.77; F137 5.07 2.67 14.67; Al144 5.44 0.44 15.78; F153 5.57 -0.72 16.96; Si155 5.44 1.26 19.34; Cl156 5.29 2.15 17.30; C157 7.09 0.46 19.40; H158 7.89 1.16 19.13; H159 7.28 0.14 20.43; H160 7.15 -0.41 18.76; C161 5.32 2.83 20.31; H162 6.14 3.51 20.07; H163 4.38 3.35 20.12; H164 5.37 2.60 21.37; C165 3.96 0.17 19.49; H166 3.04 0.71 19.26; H167 4.03 -0.70 18.85; H168 3.89 -0.17 20.53", "the saddle": "O125 6.87 0.41 14.76; O130 4.07 -0.04 14.77; F137 5.07 2.64 14.68; Al144 5.41 0.57 15.75; F153 5.58 -0.67 16.94; Si155 5.53 -0.13 19.01; Cl156 5.19 1.95 17.42; C157 7.31 -0.56 19.04; H158 7.93 0.22 18.60; H159 7.63 -0.66 20.09; H160 7.51 -1.49 18.52; C161 5.15 1.16 20.31; H162 5.85 1.99 20.29; H163 4.14 1.55 20.23; H164 5.25 0.65 21.28; C165 4.24 -1.44 19.12; H166 3.30 -1.12 18.66; H167 4.56 -2.35 18.62; H168 4.03 -1.64 20.17", "the path's end": "O125 6.85 0.37 14.79; O130 4.08 -0.02 14.78; F137 5.07 2.64 14.64; Al144 5.40 0.62 15.78; F153 5.20 -0.81 17.00; Si155 5.00 -1.15 18.72; Cl156 5.58 2.06 17.31; C157 6.75 -1.09 19.29; H158 7.22 -0.14 19.04; H159 6.79 -1.20 20.37; H160 7.34 -1.90 18.84; C161 3.88 0.15 19.39; H162 4.37 1.09 19.62; H163 3.05 0.35 18.71; H164 3.44 -0.25 20.31; C165 4.16 -2.78 18.85; H166 3.07 -2.66 18.83; H167 4.45 -3.51 18.10; H168 4.43 -3.21 19.82", "the deeper bound state": "O125 6.86 0.42 14.74; O130 4.07 -0.05 14.76; F137 5.04 2.56 14.81; Al144 5.36 0.87 15.52; Al145 0.91 2.23 15.72; F153 0.86 0.87 17.00; Si155 0.39 0.97 18.68; Cl156 5.31 1.14 17.57; C157 0.00 -0.76 19.16; H158 0.88 -1.40 19.17; H159 -0.42 -0.74 20.17; H160 -0.76 -1.20 18.51; C161 1.89 1.66 19.50; H162 2.75 1.01 19.34; H163 2.13 2.66 19.12; H164 1.72 1.73 20.57; C165 -1.11 2.05 18.69; H166 -0.89 3.09 18.47; H167 -1.86 1.68 17.99; H168 -1.57 1.99 19.68"}, "run_times": ["search for a molecule's low forms with the learned potential OrbMol-v2, 2 runs (14 atoms): 22 to 32 s each on 8 vCPUs (AMD EPYC).", "search for the step's paths with the learned potential PET-MAD and D3(BJ) (168 atoms): 7,335 s on 16 vCPUs (AMD EPYC).", "r²SCAN+rVV10 relaxation, with the learned potential PET-MAD choosing the steps, 11 runs (154 to 168 atoms): 74 to 618 s each on 16 vCPUs (AMD EPYC, Intel Xeon).", "r²SCAN+rVV10 single point, with a search for lower electronic states, 13 runs (154 to 168 atoms): 59 to 199 s each on 16 vCPUs (AMD EPYC, AMD EPYC 9755, Intel Xeon).", "r²SCAN+rVV10 relaxation of a molecule in the DFT code, with the learned potential PET-MAD choosing the steps, 3 runs (14 atoms): 24 to 67 s each on 8 vCPUs (AMD EPYC, Intel Xeon).", "r²SCAN+rVV10 single point of a molecule in the DFT code, with a search for lower electronic states, 5 runs (14 atoms): 28 to 69 s each on 8 vCPUs (AMD EPYC, Intel Xeon).", "r²SCAN+rVV10 search for saddles and their ends in the DFT code, with the learned potential PET-MAD choosing the steps (168 atoms): 1,489 s on 16 vCPUs (AMD EPYC).", "rev-vdW-DF2 single point of a molecule in the DFT code, with a search for lower electronic states, 4 runs (14 atoms): 30 to 76 s each on 8 vCPUs (AMD EPYC, Intel Xeon).", "RPBE single point of a molecule in the DFT code, with a search for lower electronic states, 4 runs (14 atoms): 9 to 38 s each on 8 vCPUs (AMD EPYC, Intel Xeon).", "HSE06-D3(BJ) single point of a molecule in the DFT code, with a search for lower electronic states, 4 runs (14 atoms): 38 to 72 s each on 8 vCPUs (AMD EPYC, Intel Xeon).", "ωB97M-V single point of a molecule in the DFT code, with a search for lower electronic states, 2 runs (14 atoms): 158 to 178 s each on 8 vCPUs (AMD EPYC, Intel Xeon).", "rev-vdW-DF2 single point, with a search for lower electronic states, 4 runs (154 to 168 atoms): 49 to 77 s each on 16 vCPUs (AMD EPYC, Intel Xeon).", "RPBE single point, with a search for lower electronic states, 4 runs (154 to 168 atoms): 25 to 48 s each on 16 vCPUs (AMD EPYC).", "HSE06-D3(BJ) single point, with a search for lower electronic states, 3 runs (154 atoms): 13 to 18 s each on one H200.", "ωB97M-V single point, with a search for lower electronic states, 3 runs (154 atoms): 22 to 31 s each on one H200.", "rev-vdW-DF2 single points on 4 structures in the DFT code, with a search for lower electronic states (168 atoms): 377 s on 16 vCPUs (Intel Xeon).", "RPBE single points on 4 structures in the DFT code, with a search for lower electronic states (168 atoms): 227 s on 16 vCPUs (Intel Xeon).", "HSE06-D3(BJ) single points on 4 structures in the DFT code, with a search for lower electronic states (168 atoms): 73 s on one H100.", "ωB97M-V single points on 4 structures in the DFT code, with a search for lower electronic states (168 atoms): 161 s on one H100.", "r²SCAN+rVV10 force constants by finite differences in the DFT code, 5 runs (154 to 168 atoms): 257 to 1,498 s each on 16 vCPUs (AMD EPYC, Intel Xeon).", "r²SCAN+rVV10 force constants by finite differences in the DFT code, 2 runs (14 atoms): 357 to 674 s each on 8 vCPUs (AMD EPYC, Intel Xeon).", "search for bound states with the learned potential PET-MAD and D3(BJ) (168 atoms): 443 s on 16 vCPUs (Intel Xeon).", "HSE06-D3(BJ) single point, with a search for lower electronic states (168 atoms): 18 s on one H100.", "ωB97M-V single point, with a search for lower electronic states (168 atoms): 35 s on one H100.", "search for low forms with the learned potential PET-MAD and D3(BJ) (154 atoms): 2,393 s on 16 vCPUs (AMD EPYC).", "r²SCAN+rVV10 relaxation of a molecule in the DFT code, with the learned potential OrbMol-v2 choosing the steps, 2 runs (14 atoms): 19 to 33 s each on 16 vCPUs (AMD EPYC).", "a run of the DFT code that needed more memory, 2 runs (14 atoms): 55 to 87 s each on 8 vCPUs (AMD EPYC).", "ωB97M-V single point of a molecule in the DFT code, with a search for lower electronic states, 2 runs (14 atoms): 18 to 19 s each on one H200."]}